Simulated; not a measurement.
{"formula": "Sr4Mg3Ir2", "space_group": "C2/m", "property": "Mössbauer parameters", "of": {"nucleus": "193Ir"}, "method": {"name": "r²SCAN", "program": "dft", "known_error": "These runs use's own PAW data, which differ from the ground state's."}, "notes": ["Spin–orbit coupling is left out, which can move the gradients at and beside Ir. In our tests it moved some heavy elements' by next to nothing, and Bi's in Bi₂Se₃ by over half.", "Where the asymmetry is near 1, the signs and Vzz's axis say little."], "values": {"sites": {"Ir": {"isomer_shift_mm_per_s": 1.36, "quadrupole_splitting_mm_per_s": 2.13, "Vzz_1e21_V_per_m2": 12.2, "asymmetry": 0.92, "Vzz_axis": "at 70° to its shortest bond (to Mg)"}}}, "structure": {"cell": {"a": 16.94, "b": 4.278, "c": 7.953, "beta": 109.77}, "sites": [["Sr", "4i", 0.2274, 0, 0.1717], ["Sr", "4i", 0.4241, 0, 0.6524], ["Mg", "2a", 0, 0, 0], ["Mg", "4i", 0.0944, 0, 0.7479], ["Ir", "4i", 0.4037, 0, 0.0512]], "relaxed_in": "r²SCAN", "starting_structure": "a calculated one from the Alexandria database"}, "ground_state": {"method": "r²SCAN", "program": "dft", "energy_above_hull_meV_per_atom": 58, "magnetic_order": "none"}, "notes_on_the_results": {"notes": ["The parameters are for atoms at rest. Velocities are for the γ ray of 73 keV. The splitting has the sign of eQVzz, for the ground level's tabulated quadrupole moment Q of +751 mb (Stone, IAEA, INDC(NDS)-0833, 2021).", "By Löwdin's projections in the DFT code, Ir's d orbitals hold 8.55 electrons, and dxy + dx²−y² − (dxz + dyz)/2 − dz² is +0.02, with z along the axis of Vzz. These counts move charge from anions to cations, so they compare only between sites with like neighbours, and to about 0.03 electron. A positive imbalance makes Vzz more positive, but uneven p orbitals, which aren't counted, often outweigh it.", "The isomer shift is against Ir metal, from the density at the nucleus by a straight line that is fitted to the measured shifts of 7 sites. So few sites make the known error itself unsure, and five of them are complex ions, which we calculated in salts of our own choice."]}, "run_times": {"this_property": ["r²SCAN single point with electric field gradients (9 atoms, 1,440 k-points): 57 s on 16 vCPUs (Intel Xeon).", "r²SCAN single point with electric field gradients on a coarser k-mesh as a check (9 atoms, 768 k-points): 3.0 min on 4 vCPUs (Intel Xeon).", "r²SCAN single point (9 atoms, 405 k-points): 13 s on 16 vCPUs (AMD EPYC).", "Together these used 31 vCPU-minutes."]}}